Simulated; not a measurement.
{"property": "adsorption energy", "adsorbate": "pyridine", "adsorbate_name": "pyridine", "adsorbate_formula": "C5H5N", "surface": "bare Al(111)", "series": ["Adsorption of pyridine on the close-packed faces of bare metals, changing the metal"], "definition": "The energy of the slab with one adsorbate, less those of the relaxed clean slab and the free adsorbate, so that a negative one means binding. It has no zero-point, thermal or spin–orbit term.", "method": "Plane-wave PAW DFT, with a dipole correction and Gaussian smearing of 0.2 eV, extrapolated to none. r²SCAN+rVV10 relaxed the slabs at a cutoff of 570 eV with a shifted 2×2 mesh, and their energies are single points with a Γ-centred 3×3 mesh. rev-vdW-DF2 and vdW-DF2 each relaxed the lowest structure and its references again, with no search of its own (so a looser form may be lower in it) and with the slab scaled to its own lattice, at 510 eV (570 for vdW-DF2). The free adsorbate is in a box, at Γ with 0.01 eV of smearing, relaxed from a conformer that the learned potential OrbMol chose. The DFT code's cutoffs are the middle of a smooth edge, and its single points have its search for lower electronic states. The slab's runs have no spin.", "slab": "The slab was cut from the bulk crystal, with 4 atomic layers. The lowest 2 are held at the bulk's places. Its cell has 64 Al, and one adsorbate on one side, which is 0.91 per nm².", "search": "The learned potential PET-MAD with D3 and another learned potential proposed poses from 240 starts and 64 further moves. DFT took a few steps in 9 trials, and went on to relax 3. The search was for the whole molecule, and didn't look for its reactions, whose products may lie much lower. Starts were put in contact, so a barrier may lie between the gas and a structure here.", "known_errors": "Against 16 measured energies of NH₃ and small organic molecules on Cu, Ag, Au and Pt, r²SCAN+rVV10 failed our check. It missed them by 0.22 eV on average (31% of their mean), always binding too strongly, and changes between like cases by 0.22 eV (42%). The other methods' errors in the energies were 11% in rev-vdW-DF2, 34% in vdW-DF2 and 55% in RPBE (4 cases). Against the RPA on its own structures, on Cu, Ru, Mo and TiN, r²SCAN+rVV10 bound molecules more strongly by 0.42 eV on average (44%, in 38 cases), and atoms and radicals by 0.45 eV (12%, in 17). rev-vdW-DF2 did so by 21% and 13%. In 70 random cases, two searches that were at least as thorough as this one differed by over 0.05 eV in five (by up to 1.2 eV, or about 50%), and in a sixth only one of them found a minimum with the molecule whole. So a lower structure is missed in a few per cent or more. In 25 cases, 1.3 to 2 times the area moved the energy by 0.02 eV on average (1%), and 0.19 at most. On ten metallic faces two more held layers moved CO's and O's energies by 0.06 eV on average (2%), and by 0.13 at most.", "adsorption_energy_eV": {"r²SCAN+rVV10": -0.91, "rev-vdW-DF2": -0.89, "vdW-DF2": -0.66}, "agreement": "The 3 functionals agree on the sign. They span 0.25 eV, or 27% of r²SCAN+rVV10's value.", "log10_of_the_desorption_rate_per_s": {"about": "Only an estimate, which takes the binding energy for the barrier. Its prefactor of 1e16 per second is assumed, and could be off by two or three powers of ten. Each 0.1 eV of error in the energy is about another, and r²SCAN+rVV10 mostly binds too strongly, so the true rate is probably higher, and may lie outside the range. A reaction may come first.", "150 °C": {"r²SCAN+rVV10": 5, "range_over_the_functionals": [5, 8]}, "300 °C": {"r²SCAN+rVV10": 8, "range_over_the_functionals": [8, 10]}}, "in_r²SCAN+rVV10": {"geometry": {"about": "A bond here is a distance within 0.4 Å of the sum of two covalent radii, or 0.3 Å with H.", "binding": "Its N is bonded to 1 Al of the surface.", "bonds_to_the_surface": {"adsorbate N (which had bonds to 2 C) to surface Al": {"ang": [2.08], "bond_index_ICOBI": [0.45]}}, "height_of_its_lowest_N_over_the_outermost_Al_ang": 2.42, "its_most_changed_bonds_free_and_adsorbed_ang": {"C–N": [[1.334, 1.346], [1.334, 1.345]]}, "angles_free_and_adsorbed_deg": {"at its bonded N": [[117.1], [118.1]]}, "largest_move_in_the_slab_but_for_H_ang": {"Al": 0.35}, "shortest_distance_to_its_periodic_images_ang": 7.84}, "parts_of_the_energy_eV": {"straining_the_slab": 0.16, "straining_the_adsorbate": 0.02, "joining_the_two_in_those_shapes": -1.09}, "rVV10's_term_within_the_whole_eV": -0.25, "bader_charges_e": {"warning": "Some basins in these runs were ill defined or lay off the nuclei, so these charges are less sure than usual.", "net_on_the_adsorbate's_atoms": -0.16, "at_its_closest_bonds_before_and_after": {"adsorbate N (which had bonds to 2 C)": [-1.24, -1.48], "surface Al": [0.01, 0.62]}}, "dipole_of_the_free_adsorbate_debye": 2.27, "work_function_clean_and_covered_eV": [4.17, 2.79], "structure": {"about": "In Å, from the slab's nearest atom, with z along the outward normal.", "cell_ang": [[11.281, 0.0, 0.0], [-5.641, 9.77, 0.0], [0.0, 0.0, 28.0]], "adsorbate": ["C -0.02 -0.03 4.86", "C -1.05 0.58 4.14", "C -1.00 0.57 2.76", "N 0.00 -0.01 2.08", "C 0.99 -0.59 2.77", "C 1.01 -0.62 4.15", "H -0.03 -0.03 5.94", "H -1.88 1.06 4.64", "H -1.79 1.03 2.17", "H 1.78 -1.04 2.18", "H 1.84 -1.11 4.66"], "nearest_atoms_of_the_slab": ["Al 0.00 0.00 0.00", "Al -2.83 -0.01 -0.40", "Al 1.40 -2.45 -0.40", "Al -1.41 2.45 -0.40", "Al 2.82 0.01 -0.40", "Al -1.42 -2.44 -0.39", "Al 1.40 2.45 -0.39", "Al -4.23 2.44 -0.34", "Al 4.22 -2.44 -0.35", "Al 2.81 -4.88 -0.35"]}}, "as_the_other_functionals_relaxed_it": {"rev-vdW-DF2": {"lattice_longer_by_percent": 1.3, "bond_from_its_N_to_Al_ang": 2.07}, "vdW-DF2": {"lattice_longer_by_percent": 2.6, "bond_from_its_N_to_Al_ang": 2.09}}, "orbital_levels_from_the_vacuum_eV": {"about": "An empty level within 1.2 eV of the vacuum is left out.", "r²SCAN+rVV10": {"free_adsorbate": {"highest_filled": -6.22, "lowest_empty": -1.66}}}, "runs_below": "They are those on the slab with its adsorbate, and any that ran out of memory. The references' had like inputs, and are left out with their warnings. The first steps were stopped after six on purpose, which the DFT code can call a failure.", "run_times": ["relaxations with a learned potential, and not DFT (75 atoms): 23 s on one shared H100.", "search for poses with the learned potential PET-MAD-S 1.6.0 and D3 (75 atoms): 919 s on 16 vCPUs (Intel Xeon).", "r²SCAN+rVV10 first steps from several poses in the DFT code, 3 runs (75 atoms): 113 to 417 s each on 8 vCPUs (AMD EPYC).", "r²SCAN+rVV10 relaxation, 3 runs (75 atoms): 112 to 239 s each on 8 vCPUs (AMD EPYC).", "r²SCAN+rVV10 single point (75 atoms): 213 s on 8 vCPUs (AMD EPYC).", "rev-vdW-DF2 relaxation (75 atoms): 259 s on 8 vCPUs (AMD EPYC).", "rev-vdW-DF2 single point (75 atoms): 51 s on 8 vCPUs (AMD EPYC).", "vdW-DF2 relaxation (75 atoms): 241 s on 8 vCPUs (AMD EPYC).", "vdW-DF2 single point (75 atoms): 61 s on 8 vCPUs (AMD EPYC)."]}